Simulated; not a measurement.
{"formula": "Cr5O12", "space_group": "Pbcn", "property": "band gap", "method": {"name": "HSE06, without phonons or spin–orbit coupling", "program": "dft", "known_error": "In our tests on 44 magnetic insulators of 3d metals, HSE06 missed the measured gap, mostly an edge of absorption, by 0.7 eV on average, and was usually too wide."}, "notes": ["Excitations within a partly filled d shell can absorb light far below this gap.", "The remaining notes are on the crystal's structure and ground state.", "r²SCAN+U can choose the wrong magnetic order, or give one to a crystal that really has none."], "structure": {"cell": {"a": 12.022, "b": 8.213, "c": 8.19}, "sites": [["Cr", "4c", 0, 0.1054, 0.25], ["Cr", "8d", 0.0869, 0.2521, 0.6101], ["Cr", "8d", 0.172, 0.3892, 0.9743], ["O", "8d", 0.0707, 0.2241, 0.3758], ["O", "8d", 0.0794, 0.2753, 0.8544], ["O", "8d", 0.0798, 0.0138, 0.6421], ["O", "8d", 0.0998, 0.4863, 0.5916], ["O", "8d", 0.2465, 0.4926, 0.8598], ["O", "8d", 0.2477, 0.2294, 0.589]], "relaxed_in": "r²SCAN+U (U = 1 eV on Cr)", "starting_structure": "a calculated one from the Materials Project"}, "values": {"band_gap_eV": 3.1, "gap_type": "direct", "valence_top_at": "Γ", "conduction_bottom_at": "Γ", "least_direct_gap_eV": 3.1, "sizes_of_the_largest_moments_within_atomic_spheres_μB": {"Cr": 2.38}}, "ground_state": {"method": "r²SCAN+U", "program": "dft", "energy_above_hull_meV_per_atom": 15, "band_gap_eV": 1.89, "magnetic_order": "antiferromagnetic"}, "notes_on_the_results": {"notes": ["The remaining notes are on the crystal's structure and ground state.", "The crystal lies 15 meV per atom above another structure of this formula, one from the Materials Project in space group Pbcn too but with its atoms arranged differently."]}, "run_times": {"this_property": ["HSE06 single point with band energies (68 atoms, 4 k-points, bands at 4 k-points, spin-polarised): 74 s on 32 vCPUs (AMD EPYC)."]}}